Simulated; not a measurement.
{"formula": "Ce2O(PO4)2", "space_group": "Cmce", "property": "electric field gradients and quadrupole couplings", "method": {"name": "r²SCAN", "program": "dft", "known_error": "In our tests on 74 crystals, 83 quadrupole couplings of various elements lay typically 10% from the measured ones, and within 25% four times in five, though small ones can be far off."}, "notes": ["The gradients are for atoms at rest. Vzz is the tensor's principal value of largest size. A coupling is the size of eQVzz/h, for the isotope's tabulated quadrupole moment Q (Stone, IAEA, INDC(NDS)-0833, 2021). A site's number counts its element's sites in the structure's order.", "Spin–orbit coupling is left out, which can move the gradients at and beside Ce. In our tests it moved some heavy elements' by next to nothing, and Bi's in Bi₂Se₃ by over half.", "The remaining notes are on the crystal's structure and ground state.", "The gap in r²SCAN is typically 20 to 30% too narrow, by our tests."], "structure": {"cell": {"a": 7.092, "b": 9.053, "c": 12.637}, "sites": [["Ce", "8f", 0, 0.2069, 0.0698], ["P", "8f", 0, 0.1078, 0.3576], ["O", "4a", 0, 0, 0], ["O", "8f", 0, 0.0587, 0.6237], ["O", "8f", 0, 0.1404, 0.2399], ["O", "16g", 0.1695, 0.1816, 0.4148]], "relaxed_in": "r²SCAN", "starting_structure": "a guess, made by putting other elements into another crystal's structure, and relaxing or resizing it with learned potentials"}, "values": {"sites": {"Ce": {"Vzz_1e21_V_per_m2": -11.1, "asymmetry": 0.19}, "P": {"Vzz_1e21_V_per_m2": 1.75, "asymmetry": 0.58}, "O1": {"Vzz_1e21_V_per_m2": 2.25, "asymmetry": 0.24, "Vzz_axis": "towards a neighbouring Ce", "isotope": "17O", "quadrupole_coupling_size_MHz": 1.39, "highest_NQR_line_MHz": 0.413}, "O2": {"Vzz_1e21_V_per_m2": 8.97, "asymmetry": 0.14, "Vzz_axis": "towards a neighbouring P", "isotope": "17O", "quadrupole_coupling_size_MHz": 5.55, "highest_NQR_line_MHz": 1.66}, "O3": {"Vzz_1e21_V_per_m2": 8.57, "asymmetry": 0.17, "Vzz_axis": "towards a neighbouring P", "isotope": "17O", "quadrupole_coupling_size_MHz": 5.31, "highest_NQR_line_MHz": 1.58}, "O4": {"Vzz_1e21_V_per_m2": 8.04, "asymmetry": 0.38, "Vzz_axis": "towards a neighbouring P", "isotope": "17O", "quadrupole_coupling_size_MHz": 4.98, "highest_NQR_line_MHz": 1.45}}}, "ground_state": {"method": "r²SCAN", "program": "dft", "energy_above_hull_meV_per_atom": 0, "magnetic_order": "none"}, "notes_on_the_results": {"notes": ["By Löwdin's projections, O2's p orbital along the axis of Vzz holds 1.52 electrons, and the two across it 1.75 each on average; O3's p orbital along the axis of Vzz holds 1.52 electrons, and the two across it 1.75 each on average; O4's p orbital along the axis of Vzz holds 1.54 electrons, and the two across it 1.74 each on average. These counts move charge from anions to cations, so they compare only between sites with like neighbours, and to about 0.03 electron. In our tests such counts followed large changes of a gradient, but not always those of about 10%."]}, "run_times": {"this_property": ["r²SCAN single point with electric field gradients (26 atoms, 96 k-points): 34 s on 16 vCPUs (Intel Xeon).", "r²SCAN single point (26 atoms, 96 k-points): 16 s on 16 vCPUs (AMD EPYC).", "Together these used 13 vCPU-minutes."]}}